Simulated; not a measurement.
{"formula": "La3Zn2Ga4", "space_group": "C2/m", "property": "Bader charges", "method": {"name": "r²SCAN, with Bader's analysis of the density", "program": "our DFT code", "known_error": "In our tests on over 100 crystals, our DFT code's and VASP's mean charges of an element differed by 0.01 e in the median, and by about 0.3 e at most, in perchlorates, where our DFT code's match a calculation with all the electrons."}, "notes": ["A Bader charge is not an oxidation state: in a salt it's usually smaller, and in an alloy it also counts how the atoms share the space.", "Our own script averages the atoms' charges, and gives any maximum of the density on a bond between two like atoms of a non-metal or metalloid to those atoms.", "Electrons between the atoms, as in an electride, count as an atom's unless the density has a maximum there."], "structure": {"cell": {"a": 11.472, "b": 4.391, "c": 8.713, "beta": 102.39}, "sites": [["La", "2a", 0, 0, 0], ["La", "4i", 0.3351, 0, 0.3323], ["Zn", "4i", 0.3872, 0, 0.7184], ["Ga", "4i", 0.0666, 0, 0.4009], ["Ga", "4i", 0.2926, 0, 0.958]], "relaxed_in": "r²SCAN", "starting_structure": "a calculated one from the Alexandria database"}, "values": {"mean_charges_e": {"La": 1.47, "Zn": -0.46, "Ga": -0.87}, "mean_basin_volumes_Å3": {"La": 24.1, "Zn": 20.8, "Ga": 25.1}}, "ground_state": {"method": "r²SCAN", "program": "our DFT code", "energy_above_hull_meV_per_atom": 29, "magnetic_order": "none"}, "run_times": {"this_property": ["Our DFT code, r²SCAN single point with Bader charges (9 atoms, 480 k-points): 18 s on 16 vCPUs (AMD EPYC)."]}}